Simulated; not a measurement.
{"formula": "C15H8O7S", "space_group": "P-1", "property": "relaxed structure and formation energy", "method": {"name": "r²SCAN+rVV10", "program": "dft", "known_error": "On molecular and organic crystals with hydrogen in our tests, none with a Hubbard U, it put 14 formation energies 0.1 eV per atom below their measured enthalpies, and made volumes 5% too small, on average. Its competing phases and elements may have used any of our builds. Put on one zero, their energies agreed within 0.13 meV per atom in nine of ten, but about one magnetic run in fifty ended in another state."}, "notes": ["The hull is built from a list of measured and predicted phases of these elements, in the same method. Most of those were relaxed by a learned potential and then loosely by DFT, which in a few left the potential's cell as it was.", "The formation energy leaves out zero-point energy, which matters with so much hydrogen.", "The cohesive energy is relative to free atoms, and not to free molecules.", "An organic compound can lie far above the hull and still keep, since its bonds change only over high barriers.", "The groups are judged by their atoms' distances, and leave out bonds to metals.", "A label such as C1 counts that element's sites, in the structure's order.", "The formation energy is relative to graphite, H₂ molecules, O₂ molecules and orthorhombic S₈.", "Our list of phases has no other structure of this formula, so none was compared."], "caution": "Some of these results are doubtful; see the notes after them.", "values": {"formation_energy_eV_per_atom": -0.303, "energy_above_hull_meV_per_atom": 311, "cohesive_energy_eV_per_atom": 5.38, "band_gap_eV": 1.53, "gap_is_direct": false, "least_direct_gap_eV": 1.57, "density_g_per_cm3": 1.82, "volume_Å3_per_atom": 9.8, "magnetic_order": "none", "covalent_groups_of_non_metals_per_formula_unit": {"C15H8O7S": 1}, "dimensions_of_bonding": 0, "is_polar": false, "nearest_neighbours_Å": {"C–H": 1.08, "C–O": 1.23, "C–C": 1.34, "O–S": 1.42}, "neighbours": {"C1, C7 and C8": "3 C at 1.38 to 1.49 Å", "C2": "3 C (1 at 1.40, 1 at 1.41 and 1 at 1.42 Å)", "C3, C5 and C6": "2 C at 1.37 to 1.43 Å and 1 O at 1.34 to 1.40 Å", "C4 and C12": "1 O at 1.23 Å and 2 C at 1.46 to 1.49 Å", "C9, C10, C11, C13 and C14": "1 H at 1.08 Å and 2 C at 1.34 to 1.47 Å (C–C–C 118 to 123°)", "C15": "3 H (1 at 1.08 and 2 at 1.09 Å) and 1 O at 1.44 Å", "H1, H2, H3, H4, H5, H6, H7 and H8": "1 C at 1.08 to 1.09 Å", "O1 and O7": "1 C at 1.23 Å", "O2 and O3": "1 C at 1.40 Å and 1 S at 1.59 Å (C–O–S 116 to 117°)", "O4": "2 C at 1.34 and 1.44 Å (120° apart)", "O5 and O6": "1 S at 1.42 Å", "S": "4 O (2 at 1.42 and 2 at 1.59 Å)"}, "lowest_mixture_of_other_formulas": [{"formula": "C", "share_of_atoms": 0.435}, {"formula": "H2O", "space_group": "R-3", "share_of_atoms": 0.387, "formation_energy_eV_per_atom": -1.067, "structure_is_from": "the Materials Project"}, {"formula": "CO2", "space_group": "Pa-3", "share_of_atoms": 0.145, "formation_energy_eV_per_atom": -1.384, "structure_is_from": "the Materials Project"}, {"formula": "S", "share_of_atoms": 0.032}], "energy_above_that_mixture_meV_per_atom": 311}, "structure": {"cell": {"a": 9.156, "b": 9.095, "c": 9.483, "alpha": 68.35, "beta": 63.8, "gamma": 61.03}, "sites": [["C", "2i", 0.0005, 0.094, 0.1629], ["C", "2i", 0.0244, 0.646, 0.1153], ["C", "2i", 0.0424, 0.5161, 0.2519], ["C", "2i", 0.0264, 0.9475, 0.2987], ["C", "2i", 0.1121, 0.2978, 0.947], ["C", "2i", 0.1373, 0.8514, 0.8956], ["C", "2i", 0.1286, 0.1721, 0.082], ["C", "2i", 0.153, 0.7194, 0.0353], ["C", "2i", 0.1777, 0.4579, 0.31], ["C", "2i", 0.1749, 0.8985, 0.3523], ["C", "2i", 0.2941, 0.6585, 0.0929], ["C", "2i", 0.2782, 0.1144, 0.1398], ["C", "2i", 0.3052, 0.5303, 0.2277], ["C", "2i", 0.2911, 0.9739, 0.279], ["C", "2i", 0.3785, 0.9093, 0.6739], ["H", "2i", 0.1837, 0.3571, 0.4161], ["H", "2i", 0.1854, 0.7942, 0.4553], ["H", "2i", 0.3522, 0.8442, 0.6172], ["H", "2i", 0.3928, 0.7141, 0.0304], ["H", "2i", 0.414, 0.4842, 0.2715], ["H", "2i", 0.364, 1.0383, 0.6062], ["H", "2i", 0.4015, 0.9345, 0.3186], ["H", "2i", 0.5103, 0.836, 0.6847], ["O", "2i", 0.0663, 0.1369, 0.6338], ["O", "2i", 0.0779, 0.5651, 0.6708], ["O", "2i", 0.2287, 0.382, 0.8708], ["O", "2i", 0.2585, 0.9198, 0.8347], ["O", "2i", 0.3499, 0.3114, 0.6045], ["O", "2i", 0.3505, 0.5671, 0.6433], ["O", "2i", 0.3883, 0.1793, 0.0774], ["S", "2i", 0.2707, 0.4509, 0.6831]], "relaxed_in": "r²SCAN+rVV10", "before_relaxation": {"source": "a measured one from the Crystallography Open Database", "space_group": "P-1", "cell": {"a": 9.359, "b": 9.406, "c": 9.509, "alpha": 68.05, "beta": 64.17, "gamma": 62.58}, "sites": [["C", "2i", 0.0156, 0.0836, 0.166], ["C", "2i", 0.0196, 0.6553, 0.1018], ["C", "2i", 0.041, 0.5253, 0.2356], ["C", "2i", 0.0423, 0.9413, 0.3032], ["C", "2i", 0.1177, 0.2888, 0.9545], ["C", "2i", 0.1202, 0.8638, 0.8869], ["C", "2i", 0.1401, 0.1621, 0.0838], ["C", "2i", 0.1422, 0.7309, 0.0216], ["C", "2i", 0.1739, 0.4693, 0.2897], ["C", "2i", 0.1987, 0.8852, 0.341], ["C", "2i", 0.2818, 0.6718, 0.0773], ["C", "2i", 0.2902, 0.1038, 0.1365], ["C", "2i", 0.2948, 0.5452, 0.2077], ["C", "2i", 0.311, 0.958, 0.2658], ["C", "2i", 0.3695, 0.9004, 0.6808], ["H", "2i", 0.184, 0.3806, 0.3813], ["H", "2i", 0.2203, 0.7898, 0.4251], ["H", "2i", 0.3393, 0.857, 0.626], ["H", "2i", 0.3668, 0.7214, 0.0232], ["H", "2i", 0.3896, 0.5081, 0.2443], ["H", "2i", 0.3944, 0.9955, 0.612], ["H", "2i", 0.4111, 0.9136, 0.2972], ["H", "2i", 0.4694, 0.8199, 0.7072], ["O", "2i", 0.0579, 0.1298, 0.617], ["O", "2i", 0.0776, 0.5555, 0.6869], ["O", "2i", 0.2309, 0.3741, 0.8765], ["O", "2i", 0.2336, 0.9408, 0.824], ["O", "2i", 0.3325, 0.3206, 0.6111], ["O", "2i", 0.3453, 0.5579, 0.6503], ["O", "2i", 0.3922, 0.1723, 0.0771], ["S", "2i", 0.264, 0.4475, 0.6914]]}}, "measured": ["Measured at an unlisted temperature: a = 9.359 Å, b = 9.406 Å, c = 9.509 Å, α = 68.05°, β = 64.17° and γ = 62.58° (Skelton and White, Acta Crystallographica C, 2003; COD 2013604). The relaxed volume is 6.9% smaller. In the measured cell, the relaxed fractional coordinates put every atom but H within 0.26 Å of its measured place, and every H within 0.42 Å. A measured place of H is often rough, above all where it was found with X-rays, which hardly see H and put it too near the atom that it is bonded to."], "notes_on_the_results": {"notes": ["DFT reaches this structure both by itself and after a learned potential has taken the relaxation's first steps. No distortion of lower symmetry was looked for, except any that an order of spins or orbitals brings, so the crystal may be unstable against one.", "Its volume ends 7% smaller than in the measured structure from which it began. The calculation leaves out thermal and zero-point expansion.", "The strongest bonds, judged by their lengths, form separate C₁₅H₈O₇S groups, and the shortest contact between those is H–O at 2.31 Å. Between atoms other than H it is O–O at 3.00 Å.", "No moments survive from a start with parallel spins.", "The band gap is indirect, from the zone-boundary point k = (0.5, 0.5, 0) to the zone-boundary point k = (0.5, 0, 0). The least direct gap lies at a point near k = (0.46, 0.16, 0.01). Here k is in the reciprocal axes of the conventional cell.", "In our tests on crystals of molecules, so narrow a gap in r²SCAN+rVV10 was typically 25 to 40% narrower than HSE06's, which may itself be too narrow."]}, "run_times": {"relaxation_and_ground_state": ["The learned potential PET-MAD, first guess at the structure, which DFT may not use (62 atoms): 50 s on 4 vCPUs (AMD EPYC).", "r²SCAN+rVV10 single point, 2 runs (62 atoms, 3×3×3 k-mesh, spin-polarised): 15 to 44 s each on 16 vCPUs.", "r²SCAN+rVV10 relaxation, 6 runs (62 atoms): from 19 s (12 k-points, 7 steps) to 4.0 min (3×3×3 k-mesh, 23 steps) on 16 vCPUs, summing to 8.7 min.", "r²SCAN+rVV10 single point with band energies, 2 runs (62 atoms, 3×3×3 k-mesh): 25 s (bands at 46 k-points) and 47 s (bands at 106 k-points) on 16 vCPUs (Intel Xeon).", "Together these used 2.9 vCPU-hours."]}}